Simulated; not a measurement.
{"formula": "CrFe2PtN", "space_group": "P4/mmm", "property": "plasma frequency and Fermi velocity", "method": {"name": "r²SCAN", "program": "The DFT code and BoltzTraP2 26.3.1", "known_error": "In our tests on 28 metals, its plasma frequencies missed the measured ones by 13% in the median and were mostly too high, most of all in the magnets Fe and FeSn, at 1.7 and 2.6 times the measured."}, "notes": ["BoltzTraP2 interpolated the bands from 5508 irreducible k-points. The sums over the Fermi surface are at 300 K, without spin–orbit coupling. The plasma frequency is Drude's, unscreened. All electrons are taken to have one mean free path λ, which isn't calculated. Correlations that make electrons heavier are left out.", "These are the figures of the magnetic order that is given, and can change much with that order.", "The remaining notes are on the crystal's structure and ground state.", "r²SCAN can give a metal moments that are too large, or that the real one lacks, and can choose the wrong order."], "values": {"plasma_frequency_eV": 3.38, "rms_fermi_velocity_1e5_m_per_s": 3.31, "resistivity_times_mean_free_path_1e-16_ohm_m2": 16.2, "lowest_plasma_frequency_eV": 2.98, "highest_plasma_frequency_eV": 3.56, "resistivity_times_mean_free_path_along_best_axis_1e-16_ohm_m2": 15.5, "resistivity_times_mean_free_path_along_worst_axis_1e-16_ohm_m2": 17.9, "spin_polarisation_of_current_percent": 4}, "structure": {"cell": {"a": 3.88, "c": 3.931}, "sites": [["Cr", "1a", 0, 0, 0], ["Fe", "2e", 0, 0.5, 0.5], ["Pt", "1c", 0.5, 0.5, 0], ["N", "1b", 0, 0, 0.5]], "relaxed_in": "r²SCAN", "starting_structure": "a calculated one from the Alexandria database"}, "ground_state": {"method": "r²SCAN", "program": "dft", "energy_above_hull_meV_per_atom": 180, "magnetic_order": "ferrimagnetic"}, "notes_on_the_results": {"notes": ["The plasma frequency is 3.56 eV in the ab plane and 2.98 along c, with a root mean square of 3.38.", "The resistivity times λ is 15.5 × 10⁻¹⁶ Ω m² in the ab plane and 17.9 along c, with a harmonic mean of 16.2.", "The mean plasma frequency is 2.44 eV for the majority spin and 2.34 eV for the minority spin, which add in squares. In these sums the two spins have 0.09 and 0.38 states per eV and atom, with root-mean-square velocities of 5.40 and 2.55 × 10⁵ m/s. With one relaxation time, the current's spin polarisation is 4%, in favour of the majority spin."]}, "run_times": {"this_property": ["r²SCAN single point with band energies (5 atoms, 1,458 k-points, bands at 128 k-points, spin-polarised): 28 s on 4 vCPUs (AMD EPYC).", "r²SCAN single point with band energies, 16 runs (5 atoms, 1,458 k-points, spin-polarised): from 10 s to 18 s (both of those: bands at 320 k-points) on 16 vCPUs (AMD EPYC), summing to 3.5 min.", "BoltzTraP2, band interpolation and Boltzmann transport, 4 runs (5 atoms, 11 bands): from 12 s (128 irreducible k-points) to 43 s (2,028 irreducible k-points) on 4 vCPUs (AMD EPYC), summing to 87 s.", "BoltzTraP2, band interpolation and Boltzmann transport (5 atoms, 11 bands, 5,508 irreducible k-points): 2.4 min on 32 vCPUs (AMD EPYC).", "Together these used 2.3 vCPU-hours."]}}